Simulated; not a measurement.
{"formula": "CuSc6I10", "space_group": "P-1", "property": "Bader charges", "method": {"name": "r²SCAN+rVV10, with Bader's analysis of the density", "program": "our DFT code", "known_error": "In our tests on over 100 crystals, our DFT code's and VASP's mean charges of an element differed by 0.01 e in the median, and by about 0.3 e at most, in perchlorates, where our DFT code's match a calculation with all the electrons."}, "notes": ["Sites are numbered by element in the order of the structure's list, and are given only where an element's atoms differ by 0.05 e or more.", "A Bader charge is not an oxidation state: in a salt it's usually smaller, and in an alloy it also counts how the atoms share the space.", "Our own script averages the atoms' charges, and gives any maximum of the density on a bond between two like atoms of a non-metal or metalloid to those atoms.", "Electrons between the atoms, as in an electride, count as an atom's unless the density has a maximum there.", "The values leave out spin–orbit coupling.", "The remaining notes are on the crystal's structure and ground state.", "r²SCAN binds monovalent Cu in halides too weakly against divalent Cu and the metal, by 0.3 to 0.5 eV for each Cu atom in our tests against measurement. So it makes the real CuCl, CuBr and CuI unstable, and halides with less Cu too stable."], "structure": {"cell": {"a": 7.16, "b": 9.128, "c": 9.159, "alpha": 107.15, "beta": 96.94, "gamma": 104.55}, "sites": [["Cu", "1a", 0, 0, 0], ["Sc", "2i", 0.0301, 0.7167, 0.9158], ["Sc", "2i", 0.1116, 0.0375, 0.7577], ["Sc", "2i", 0.3511, 0.1237, 0.164], ["I", "2i", 0.0877, 0.3697, 0.8179], ["I", "2i", 0.2093, 0.7351, 0.6466], ["I", "2i", 0.2667, 0.0901, 0.4626], ["I", "2i", 0.3568, 0.4525, 0.2733], ["I", "2i", 0.4544, 0.8142, 0.0942]], "relaxed_in": "r²SCAN+rVV10", "starting_structure": "a guess, made by putting other elements into another crystal's structure, and relaxing or resizing it with learned potentials"}, "values": {"mean_charges_e": {"Cu": -2.54, "Sc": 1.59, "I": -0.7}, "charges_of_unlike_sites_e": {"I1": -0.71, "I2": -0.69, "I3": -0.7, "I4": -0.65, "I5": -0.75}, "mean_basin_volumes_Å3": {"Cu": 30.7, "Sc": 12.4, "I": 43.6}}, "ground_state": {"method": "r²SCAN+rVV10", "program": "our DFT code", "energy_above_hull_meV_per_atom": 9, "magnetic_order": "none"}, "notes_on_the_results": {"notes": ["The remaining notes are on the crystal's structure and ground state.", "The ground state's Fermi level lies about 0.2 eV above a gap of about 0.5 eV, with 1 electron between them for every 17 atoms."]}, "run_times": {"this_property": ["Our DFT code, r²SCAN+rVV10 single point with Bader charges (17 atoms, 180 k-points, spin-polarised): 4.6 min on 16 vCPUs (AMD EPYC)."]}}